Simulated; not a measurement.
{"step": "IrCp(CO)2* + O* → IrCp(CO)* + CO2*", "covered_by": "O*, 12 in the cell, or 7.4 a nm²", "abbreviations": {"Cp": "cyclopentadienyl, C5H5"}, "face": "Ir(111)", "about": "Part of a network of reactions for the thermal atomic layer deposition of Ir on itself. The slab was cut from the crystal at rev-vdW-DF2's lattice (a = 3.859 Å), and is 11.1 Å thick, with its lowest 67% of atoms held. In rev-vdW-DF2's tests of this slab with Cl, CO and an adatom, a finer k-mesh than the energies' moved an energy of adsorption by up to 0.02 eV (1.0%), a wider cell (where the site was the same) by 0.05 eV (2.3%), and more held layers by 0.06 eV (2.9%), where the percentages are of those energies' mean size.", "method": "Plane-wave PAW DFT in our DFT code. rev-vdW-DF2 made the structures and vibrations, from starts that learned potentials proposed, and r²SCAN+rVV10, optB88-vdW and RPBE are single points on those structures. optB88-vdW is close kin to rev-vdW-DF2, so their agreement shows little. RPBE has no dispersion, so it binds large fragments too weakly, to the slab and to each other. A star marks what is adsorbed. Energies are electronic, with no zero-point energy unless they say so. PET-MAD ran with D3 dispersion. The slab is Ir150, with its lowest 100 atoms held, in a cell of 1.61 nm² by 30 Å, with a dipole correction. Its k-mesh is 2×2 shifted for structures and 3×3 shifted for energies, which are extrapolated from a Gaussian smearing of 0.2 eV. Each energy had a search for lower electronic states. rev-vdW-DF2's also tested for a magnet, and the other methods have spin only where it found one. In a bond or a structure the slab's atoms are marked (s) and the layer's (l), and z is from the slab's highest atom under the layer alone. Atoms count as bonded within 1.22 times the sum of their covalent radii plus 0.1 Å, and hollows of different stacking aren't told apart. Wavenumbers are with the slab held still, so by the reduced mass the stretch of a bond to one of its atoms is too low, by up to about half where that atom is much the lighter. The layer is held still too, so the stretch of a heavy atom's bond to one of its light atoms can be several times too low. The layer's copies are spectators, and whatever the equation names is added to them. Every structure has that same count, which stay whole on the slab but are arranged anew, and its energy is taken against the layer alone, as its own search arranged it, which needn't be the lowest way. What is added can squeeze the spectators into the rest of a small cell, which can cost more than on a wide face at this coverage. Only a metal atom that is added, bare or in a complex, may bond to spectators, and not if one of its ligands is their like. Any other bond to one counts as another species, and so as another step. Whether such a layer would form, or last at a process's temperature, isn't tested here. Each reactant and product is at its lowest found, in a cell of its own with the whole layer. But IrCp(CO)2* was sought by landing the free molecule, so a lower form may lie behind a barrier. A path may pass through such a form, and the values still count from the given one.", "the_layer_alone_in_rev-vdW-DF2": {"copies_by_their_bonds": {"O to 3 Ir": 12}}, "search": "The learned potential PET-MAD began 18 scans and 40 guesses with the bonds half made, tried tops in 32 further arrangements of the spectators, and refined the lowest. Another search began from a low pose of IrCp(CO)2* that DFT had relaxed. DFT tried only the lowest few paths, and a lower one may exist. Moves between sites, of the spectators too, are taken to be faster than the step.", "known_errors": ["Against 15 barriers of small molecules on Ru, Rh, Ir and NiAl, derived from measurements (three are those of functionals that match molecular beams, one of them RPBE), the mean absolute error was 0.41 eV (46% of the mean size) in rev-vdW-DF2, 0.50 (55%) in r²SCAN+rVV10, 0.35 (39%) in optB88-vdW and 0.16 (18%) in RPBE. On average rev-vdW-DF2 put the 7 from the gas 0.56 eV (77%) too low, the 5 splittings on the surface 0.29 eV (31%) too low and the 3 recombinations 0.28 eV (22%) too high. In rev-vdW-DF2, 29 differences between them of over 0.2 eV (0.87 on average) were 58% off, and 86% had the right sign. So rev-vdW-DF2 missed our pass mark (0.2 eV and 25%, with differences under 50% off and 85% right in sign). RPBE met it. Trends between faces are barely tested. No measured case had a halogen, a precursor or a large ligand, or was on Mo or a silicide.", "In all 26 whole reactions that were checked against tabulated enthalpies (of metal halides, carbonyls and RuO₄), all four methods put the way from the gaseous precursor to the film too far uphill, by a mean 1.6 to 1.9 eV a molecule (47% to 57% of the mean size). Their spread doesn't show this error, and how it's shared among the steps is unknown.", "That check is of clean faces. Among spectators only two values were checked, water's binding among O on Ru and CO's barrier to burning among O on Rh (with 0.44 of a layer, against the measured 0.5), and the mean absolute error was 0.18 eV (20% of the mean size) in rev-vdW-DF2, 0.33 (37%) in r²SCAN+rVV10, 0.18 (21%) in optB88-vdW and 0.27 (30%) in RPBE. These are too few for a pass.", "A lower arrangement may exist. A fragment that is no step's reactant has seldom had such a start.", "Of 161 random states and tops on covered faces, a search twice as long from another seed found one lower by over 0.1 eV for 29 (18%), by 1.12 eV at most, and only a higher one for 25. It found one for 1 of the 2 that had none.", "In 14 random cases with no spin in the narrower cells, VASP's r²SCAN+rVV10 gave the saddles' heights over their two ends within 0.008 eV of this program's on average (1.0% of their mean size), and 0.04 eV at worst."], "outcome": "The top is a saddle that was converged on DFT's forces, with a negative curvature along its mode. DFT relaxations from its two sides gave the structures before and after it. Those could stop at 0.05 eV/Å, so either may be a shelf and no true minimum.", "top_above_the_reactants_eV": {"covered": {"rev-vdW-DF2": 1.09, "r²SCAN+rVV10": 1.23, "optB88-vdW": 1.07, "RPBE": 1.18, "range": "0.16 eV, 14% of their mean size (0.16 eV without RPBE)"}}, "rates": {"about": "By transition-state theory, at kT/h over the highest in free energy of the top and the two sides, with no tunnelling, diffusion or count of equivalent paths. Where two fragments meet, a constant is per site, and is to be multiplied by both coverages. The adsorbate's atoms vibrate harmonically on a rigid slab, with imaginary modes and those under 50 cm⁻¹ raised to that, which understates the entropy of what is loosely bound. They leave out the layer's own vibrations and the entropy of its arrangements. The products apart have no energy here, so no rise to them is counted.", "°C": [200, 300, 400], "forward": {"rev-vdW-DF2_zero_point_change_to_the_top_eV": -0.03, "rev-vdW-DF2_prefactor_over_the_top_at_300_°C_per_s": "6.2e+12", "log10_rate_constant_per_s": {"rev-vdW-DF2": [1.4, 3.5, 4.9], "r²SCAN+rVV10": [0.0, 2.3, 3.9], "optB88-vdW": [1.7, 3.7, 5.1], "RPBE": [0.5, 2.7, 4.2], "range": [1.7, 1.4, 1.2], "range_without_RPBE": [1.7, 1.4, 1.2]}}}, "in_rev-vdW-DF2": {"apart": {"IrCp(CO)2*": "Ir to 3 Ir; C to 1 Ir (×2)", "O*": "O to 3 Ir"}, "along_the_path": {"before": {"eV_against_the_top_on_the_structures_mesh": -0.26, "parting_Ir1–C12_Å": 2.11, "forming_C12–O16_Å": 2.74, "bonded": "Ir to 3 Ir; C to 1 Ir (×2); O to 1 Ir"}, "top": {"eV_against_the_top_on_the_structures_mesh": 0.0, "parting_Ir1–C12_Å": 2.12, "forming_C12–O16_Å": 1.98, "bonded": "Ir to 3 Ir; C to 1 Ir (×2); O to 1 Ir"}, "after": {"eV_against_the_top_on_the_structures_mesh": -0.94, "parting_Ir1–C12_Å": 2.91, "forming_C12–O16_Å": 1.31, "bonded": "Ir to 3 Ir; C to 1 Ir (×2); O to 1 Ir"}}, "at_the_top": {"bonds_to_the_slab_Å": {"Ir1–Ir(s)": [2.67, 2.73, 2.74], "C12–Ir(s)": [2.09], "C14–Ir(s)": [1.98], "O16–Ir(s)": [1.85]}, "own_bonds_Å": {"Ir1–C2": 2.27, "Ir1–C4": 2.29, "C2–C4": 1.43, "Ir1–C6": 2.24, "C4–C6": 1.43, "Ir1–C8": 2.24, "C6–C8": 1.45, "Ir1–C10": 2.26, "C2–C10": 1.44, "C8–C10": 1.42, "Ir1–C12": 2.12, "C12–O13": 1.19, "Ir1–C14": 2.1, "C14–O15": 1.18}, "bader_charge_e": -0.27, "bader_charges_e": {"Ir1": 0.49, "C2": -0.09, "C4": -0.06, "C6": -0.08, "C8": -0.07, "C10": -0.06, "C12": 0.92, "O13": -1.09, "C14": 0.87, "O15": -1.07, "O16": -0.67}, "work_function_eV": {"the_layer_alone": 6.26, "with_it": 5.32}, "wavenumbers_cm-1": "370i 38 63 74 92 110 127 130 136 216 239 244 278 307 317 323 381 400 436 464 518 550 558 660 805 811 838 853 881 924 937 984 999 1037 1053 1104 1244 1322 1337 1396 1409 1748 1832 3138 3142 3154 3157 3165", "to_the_nearest_spectators_Å": ["H3–O(l) 2.26", "H5–O(l) 2.52", "C14–O(l) 3.07"]}}, "notes": ["IrCp(CO)2* is bound differently on the clean face (Ir to 3 Ir; C to 1 Ir (×5)), so the two faces' values are of unlike states.", "Some of the clean face's values are from a cell of another width.", "The clean face's top is no saddle."], "doubts": ["Some of these results are doubtful; see the notes after them."], "notes_on_the_results": {"doubts": ["IrCp(CO)2* on the clean face has a ring that lies on the slab, and holds its Ir by only one carbon, so it's well on the way to splitting."]}, "run_times": ["a search for a fragment's layers with the learned potential PET-MAD (179 atoms): 2,130 s on 16 vCPUs (AMD EPYC).", "anneals by molecular dynamics, and relaxations with a learned potential, and not DFT (162 atoms): 146 s on one shared H100.", "relaxations with a learned potential, and not DFT (162 atoms): 1 s on one shared H100.", "rev-vdW-DF2 relaxation of a slab in our DFT code, 4 runs (162 atoms): 179 to 242 s each on 16 vCPUs (AMD EPYC).", "a run of our DFT code that needed more memory, 3 runs (162 to 178 atoms): 199 to 470 s each on 16 vCPUs (AMD EPYC, Intel Xeon).", "rev-vdW-DF2 single point on a slab in our DFT code, with a search for lower electronic states, 3 runs (162 to 178 atoms): 805 to 1,454 s each on 32 vCPUs (Intel Xeon).", "a search for a fragment's poses with the learned potential PET-MAD (165 atoms): 2,507 s on 16 vCPUs (AMD EPYC).", "a search for a step's saddles with the learned potential PET-MAD, 3 runs (166 to 178 atoms): 3,771 to 7,893 s each on 16 vCPUs (AMD EPYC, Intel Xeon).", "a search for a fragment's poses among spectators with the learned potential PET-MAD (177 atoms): 2,123 s on 16 vCPUs (Intel Xeon).", "rev-vdW-DF2 search for a saddle and its ends in our DFT code, with the learned potential PET-MAD choosing the steps, 2 runs (178 atoms): 4,083 to 6,919 s each on 16 vCPUs (AMD EPYC, Intel Xeon).", "r²SCAN+rVV10 single point on a slab in our DFT code, with a search for lower electronic states, 2 runs (162 to 178 atoms): 582 to 1,059 s each on 16 vCPUs (AMD EPYC, Intel Xeon).", "optB88-vdW single point on a slab in our DFT code, with a search for lower electronic states, 2 runs (162 to 178 atoms): 267 to 315 s each on 16 vCPUs (AMD EPYC).", "RPBE single point on a slab in our DFT code, with a search for lower electronic states, 2 runs (162 to 178 atoms): 204 to 294 s each on 16 vCPUs (Intel Xeon).", "rev-vdW-DF2 single point on a slab in our DFT code, with a search for lower electronic states (162 atoms): 308 s on 16 vCPUs (Intel Xeon).", "rev-vdW-DF2 force constants of an adsorbate by finite differences in our DFT code, 3 runs (178 atoms): 2,536 to 3,389 s each on 16 vCPUs (Intel Xeon)."]}